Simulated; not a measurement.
{"formula": "BaAgBi2", "space_group": "P4/nmm", "property": "relaxed structure and formation energy", "method": {"name": "r²SCAN+rVV10", "program": "our DFT code"}, "notes": ["A learned potential took the relaxation's first steps, and DFT finished it. No distortion of lower symmetry was looked for, except any that an order of spins or orbitals brings, so the crystal may be unstable against one.", "The hull is built from a list of measured and predicted phases of these elements, in the same method. Most of those were relaxed by a learned potential and then loosely by DFT, which in a few left the potential's cell as it was.", "In our tests the cohesive energies of 22 transition metals missed by 0.4 eV per atom on average, and a compound carries its elements' errors in proportion.", "Without spin–orbit coupling, which lowers free atoms of Tl, Pb, Bi and Po, the cohesive energy is too high.", "The states at the Fermi level are averaged over about 0.1 eV.", "A label such as Bi1 counts that element's sites, in the structure's order.", "The formation energy is relative to bcc Ba, fcc Ag and rhombohedral Bi.", "Our list of phases has no other structure of this formula, so none was compared."], "structure": {"origin_choice": 2, "cell": {"a": 4.754, "c": 11.332}, "sites": [["Ba", "2c", 0.25, 0.25, 0.2472], ["Ag", "2a", 0.75, 0.25, 0], ["Bi", "2b", 0.75, 0.25, 0.5], ["Bi", "2c", 0.25, 0.25, 0.8552]], "relaxed_in": "r²SCAN+rVV10", "before_relaxation": {"source": "a calculated one from the Alexandria database", "space_group": "P4/nmm", "origin_choice": 2, "cell": {"a": 4.846, "c": 11.324}, "sites": [["Ba", "2c", 0.25, 0.25, 0.2449], ["Ag", "2a", 0.75, 0.25, 0], ["Bi", "2b", 0.75, 0.25, 0.5], ["Bi", "2c", 0.25, 0.25, 0.852]]}}, "values": {"formation_energy_eV_per_atom": -0.533, "energy_above_hull_meV_per_atom": 80, "cohesive_energy_eV_per_atom": 3.16, "band_gap_eV": 0.0, "states_at_fermi_level_per_eV_per_atom": 0.6, "unenhanced_sommerfeld_coefficient_mJ_per_K2_per_mol_of_atoms": 1.41, "density_g_per_cm3": 8.6, "volume_Å3_per_atom": 32.01, "magnetic_order": "none", "formation_energy_with_spin_orbit_eV_per_atom": -0.577, "band_gap_with_spin_orbit_eV": 0.0, "states_at_fermi_level_with_spin_orbit_per_eV_per_atom": 0.61, "dimensions_of_bonding": 3, "is_polar": false, "nearest_neighbours_Å": {"Ag–Bi": 2.89, "Bi–Bi": 3.36, "Ba–Bi": 3.56}, "neighbours": {"Ba": "8 Bi (4 at 3.56 and 4 at 3.72 Å) and 4 Ag at 3.67 Å [1 more Bi at 4.44 Å]", "Ag": "4 Bi at 2.89 Å, 4 Ag at 3.36 Å and 4 Ba at 3.67 Å", "Bi1": "4 Bi at 3.36 Å and 4 Ba at 3.72 Å", "Bi2": "4 Ag at 2.89 Å and 4 Ba at 3.56 Å"}, "lowest_mixture_of_other_formulas": [{"formula": "BaBi2", "space_group": "P2_1/m", "share_of_atoms": 0.75, "formation_energy_eV_per_atom": -0.817, "structure_is_by_analogy": true}, {"formula": "Ag", "share_of_atoms": 0.25}], "energy_above_that_mixture_meV_per_atom": 80}, "notes_on_the_results": {"notes": ["The values with spin–orbit coupling rest on a further run, with no atom moved. All the others leave it out. In our tests on six compounds, our DFT code and VASP differed by 0.01 eV per atom on average in the coupling's effect on the formation energy. The coupling's change in the states at the Fermi level is only rough, above all near a band's edge, since its tetrahedra aren't corrected for the bands' curvature.", "No lower state came from starting with parallel or opposed spins."], "on_the_method": {"known_error": "On compounds with a large volume per atom in our tests, it missed measured formation enthalpies by 0.06 eV per atom and volumes by 1.7% on average. Its competing phases and elements may have used any of our builds. Put on one zero, their energies agreed within 0.13 meV per atom in nine of ten, but about one magnetic run in fifty ended in another state."}}, "run_times": {"relaxation_and_ground_state": ["The learned potential PET-MAD, first guess at the structure, which DFT may not use (8 atoms): 14 s on 4 vCPUs (Intel Xeon).", "Our DFT code, r²SCAN+rVV10 single point, 7 runs (8 atoms): from 11 s (32 k-points, spin-polarised) to 46 s (128 k-points, spin-polarised, light settings) on 4 vCPUs (AMD EPYC), summing to 2.3 min.", "Our DFT code, r²SCAN+rVV10 single point, 3 runs (16 atoms, 64 k-points, spin-polarised, light settings): 13 to 25 s each on 16 vCPUs, summing to 56 s.", "Our DFT code, r²SCAN+rVV10 relaxation (8 atoms, 144 k-points, 6 steps): 9 s on 16 vCPUs (AMD EPYC).", "Our DFT code, r²SCAN+rVV10 single point with band energies (8 atoms, 192 k-points, bands at 101 k-points): 9 s on 16 vCPUs (AMD EPYC).", "Our DFT code, r²SCAN+rVV10 single point with density of states (8 atoms, 72 k-points, 576-point k-mesh for the density of states): 21 s on 4 vCPUs (AMD EPYC).", "Our DFT code, r²SCAN+rVV10+SOC single point with density of states (8 atoms, 72 k-points, 576-point k-mesh for the density of states): 21 s on 16 vCPUs (AMD EPYC).", "Together these used 37 vCPU-minutes."]}}